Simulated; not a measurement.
{"formula": "K3La3PaS8", "space_group": "R-3m", "property": "magnetic ground state among collinear orders", "method": {"name": "r²SCAN+rVV10", "program": "dft", "known_error": "On compounds of Ce, Yb and the actinides in our tests, it told rightly whether a magnet has a net moment or is an antiferromagnet in 29 of 41, and gave moments to 30 of 43 that have no magnetic order. Its competing phases and elements may have used any of our builds. Put on one zero, their energies agreed within 0.13 meV per atom in nine of ten, but about one magnetic run in fifty ended in another state."}, "notes": ["The moments are spins alone, and a site's is that within a sphere whose radius is about 0.4 of its atom's shortest bond.", "The values with spin–orbit coupling rest on a further run, with no atom moved and the spins started along c. All the others leave it out.", "Few compounds of Pa have been made, so a missing competing phase is likelier than usual.", "A partly filled 5f shell has several states in r²SCAN, and a calculation can end in one that is up to 0.1 eV per atom above the lowest, with another gap and another ranking of the magnetic orders.", "The moments on protactinium are the spins alone, without the orbital moment, which opposes the spin and is usually as large or larger. The real moments on protactinium, and their order, may be quite different, or they may vanish.", "r²SCAN puts the filled 5f levels of protactinium too high and the empty ones too low, so the real gap may be much wider than r²SCAN's.", "With spin–orbit coupling a gap in r²SCAN+rVV10 is usually too narrow, so it needn't be nearer the real one than the gap without."], "caution": "Some of these results are doubtful; see the notes after them.", "values": {"magnetic_order": "ferromagnetic", "kind_of_order_is_decided_in_this_method": false, "net_moment_μB_per_formula_unit": 1.0, "magnetisation_T": 0.026, "site_moments_μB": {"Pa": 0.9}, "with_spin_orbit": {"sizes_of_spin_moments_μB": {"Pa": 0.81}, "net_spin_moment_μB_per_formula_unit": 0.93}, "without_it_on_the_same_k_points": {"sizes_of_spin_moments_μB": {"Pa": 0.9}, "net_spin_moment_μB_per_formula_unit": 1.0}, "list_of_orders": [{"order": "spins opposed in 2/3 of the Pa–Pa pairs at 8.47 Å and 1/3 at 8.79 Å", "energy_meV_per_magnetic_atom": -0.2}, {"order": "spins opposed in 2/3 of the Pa–Pa pairs at 8.47 Å and 2/3 at 8.79 Å", "energy_meV_per_magnetic_atom": -0.2}, {"order": "parallel spins", "energy_meV_per_magnetic_atom": 0}, {"order": "spins opposed in none of the Pa–Pa pairs at 8.47 Å and all at 8.79 Å", "energy_meV_per_magnetic_atom": 0.0}]}, "structure": {"cell": {"a": 8.465, "c": 21.909}, "sites": [["K", "9d", 0.5, 0, 0.5], ["La", "9e", 0.5, 0, 0], ["Pa", "3a", 0, 0, 0], ["S", "6c", 0, 0, 0.263], ["S", "18h", 0.1584, 0.8416, 0.0673]], "relaxed_in": "r²SCAN+rVV10", "starting_structure": "a calculated one from the Alexandria database"}, "ground_state": {"method": "r²SCAN+rVV10", "program": "dft", "energy_above_hull_meV_per_atom": 36}, "notes_on_the_results": {"notes": ["By their coarse meshes of k-points, the list's energies can be several meV off.", "The magnetic order is undecided, since the lowest states are too close to rank with confidence. One of them has opposed spins and no net moment, and the values are for another. The spins lie 8.5 Å or more apart and hardly couple, so they would be paramagnetic at all but the lowest temperatures.", "No state is clearly lower than this one, of those found from five collinear starts. The list's distances and energies, per Pa, are from rougher runs with fewer k-points, on the structure relaxed from parallel spins. With the full k-points, and relaxed only where that promised a gain, the best other state lies 0.2 meV per Pa lower. That is so slight that parallel spins are shown by convention. The gap depends on the order: in r²SCAN+rVV10 and on the same k-points, another state, with opposed spins and no net moment, has a gap that is 0.06 eV wider. The list leaves out the state without moments, which lies at +454."]}}